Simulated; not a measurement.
{"series": "Ions by the loss of F from M(NtBu)F3, in the gas", "what_changes": "the central atom, M", "about": "These values are gathered from the members' own records, and the series may have further members that aren't given here. A pair of members is compared in the methods that have both. The methods disagree on it if two put it in opposite orders, each by more than any stated margin, and it's otherwise too close to tell if one is within that margin. Signs are counted likewise. A percentage is null where the mean size is within the margin. Agreement between methods doesn't show that they're right.", "quantities": [{"quantity": "the threshold at 0 K of dissociative attachment, with the electron on what is lost, in eV", "methods_and_checks": ["A threshold is the least energy that an electron has to bring for the parts at rest, with no barrier or resonance calculated, and a negative one means that the step gives out energy. Single points in PySCF, in a triple-zeta basis with diffuse functions (quadruple zeta for CCSD(T)), on ωB97X-D3(BJ) structures, with a shared spin–orbit shift and, unless the value is vertical, zero-point energy. A member may never have been made. Each ion has the lowest form that any start reached. Other isomers weren't searched for, and may lie lower. Thresholds of attachment aren't checked against measurements."], "members": [{"member": "e⁻ + V(NtBu)F3 → V(NtBu)F2 + F⁻", "note": "The double hybrid lies 0.71 eV outside the other functionals' range for this value. Either side may be wrong, as where one determinant describes a species badly. In the reference determinant of B2GP-PLYP-D3(BJ), V(NtBu)F2 is a mixture of spins (⟨S²⟩ is 1.21, against 0.75 for a pure doublet), which makes B2GP-PLYP-D3(BJ) less sure.", "ωB97M-V": 1.55, "PBE0-D3(BJ)": 1.71, "r²SCAN-D4": 2.14, "B2GP-PLYP-D3(BJ)": 2.84}, {"member": "e⁻ + Nb(NtBu)F3 → Nb(NtBu)F2 + F⁻", "ωB97M-V": 2.81, "PBE0-D3(BJ)": 2.85, "r²SCAN-D4": 2.96, "B2GP-PLYP-D3(BJ)": 2.86}, {"member": "e⁻ + Ta(NtBu)F3 → Ta(NtBu)F2 + F⁻", "ωB97M-V": 3.14, "PBE0-D3(BJ)": 3.15, "r²SCAN-D4": 3.24, "B2GP-PLYP-D3(BJ)": 3.15}], "agreement": {"margin": 0.05, "all methods": {"on_each_member's_sign": {"agree": 3, "disagree": 0}, "on_each_pair's_order": {"agree": 2, "disagree": 0, "too_close_to_tell": 1}}, "PBE0-D3(BJ) against ωB97M-V": {"on_each_member's_sign": {"agree": 3, "disagree": 0}, "on_each_pair's_order": {"agree": 3, "disagree": 0}, "mean_difference": 0.07, "mean_absolute_difference_as_percent_of_the_mean_size": 2.8, "mean_absolute_difference_in_changes_between_members_as_percent_of_their_mean_size": 9.4}, "r²SCAN-D4 against ωB97M-V": {"on_each_member's_sign": {"agree": 3, "disagree": 0}, "on_each_pair's_order": {"agree": 3, "disagree": 0}, "mean_difference": 0.28, "mean_absolute_difference_as_percent_of_the_mean_size": 11.2, "mean_absolute_difference_in_changes_between_members_as_percent_of_their_mean_size": 30.8}, "B2GP-PLYP-D3(BJ) against ωB97M-V": {"on_each_member's_sign": {"agree": 3, "disagree": 0}, "on_each_pair's_order": {"agree": 2, "disagree": 0, "too_close_to_tell": 1}, "mean_difference": 0.45, "mean_absolute_difference_as_percent_of_the_mean_size": 18.0, "mean_absolute_difference_in_changes_between_members_as_percent_of_their_mean_size": 80.5}}}, {"quantity": "the threshold at 0 K of dissociative ionisation, in eV", "methods_and_checks": ["A threshold is the least energy that an electron has to bring for the parts at rest, with no barrier or resonance calculated, and a negative one means that the step gives out energy. Single points in PySCF, in a triple-zeta basis with diffuse functions (quadruple zeta for CCSD(T)), on ωB97X-D3(BJ) structures, with a shared spin–orbit shift and, unless the value is vertical, zero-point energy. A member may never have been made. Each ion has the lowest form that any start reached. Other isomers weren't searched for, and may lie lower. The check that follows covers only the members that are marked as within it. On 16 measured thresholds of dissociative ionisation (of halomethanes, three hydrides and three carbonyls), ωB97M-V is off by a mean of 0.25 eV (2.1%), which passes the limit of 3% that was set beforehand, as do its trends."], "members": [{"member": "e⁻ + V(NtBu)F3 → V(NtBu)F2⁺ + F + 2 e⁻", "ωB97M-V": 13.67, "PBE0-D3(BJ)": 13.58, "r²SCAN-D4": 13.76, "B2GP-PLYP-D3(BJ)": 13.74}, {"member": "e⁻ + Nb(NtBu)F3 → Nb(NtBu)F2⁺ + F + 2 e⁻", "ωB97M-V": 13.81, "PBE0-D3(BJ)": 13.67, "r²SCAN-D4": 13.78, "B2GP-PLYP-D3(BJ)": 13.72}, {"member": "e⁻ + Ta(NtBu)F3 → Ta(NtBu)F2⁺ + F + 2 e⁻", "ωB97M-V": 14.36, "PBE0-D3(BJ)": 14.18, "r²SCAN-D4": 14.32, "B2GP-PLYP-D3(BJ)": 14.25}], "agreement": {"margin": 0.05, "all methods": {"on_each_member's_sign": {"agree": 3, "disagree": 0}, "on_each_pair's_order": {"agree": 2, "disagree": 0, "too_close_to_tell": 1}}, "PBE0-D3(BJ) against ωB97M-V": {"on_each_member's_sign": {"agree": 3, "disagree": 0}, "on_each_pair's_order": {"agree": 3, "disagree": 0}, "mean_difference": -0.137, "mean_absolute_difference_as_percent_of_the_mean_size": 1.0, "mean_absolute_difference_in_changes_between_members_as_percent_of_their_mean_size": 13.0}, "r²SCAN-D4 against ωB97M-V": {"on_each_member's_sign": {"agree": 3, "disagree": 0}, "on_each_pair's_order": {"agree": 2, "disagree": 0, "too_close_to_tell": 1}, "mean_difference": 0.00667, "mean_absolute_difference_as_percent_of_the_mean_size": 0.4, "mean_absolute_difference_in_changes_between_members_as_percent_of_their_mean_size": 18.8}, "B2GP-PLYP-D3(BJ) against ωB97M-V": {"on_each_member's_sign": {"agree": 3, "disagree": 0}, "on_each_pair's_order": {"agree": 2, "disagree": 0, "too_close_to_tell": 1}, "mean_difference": -0.0433, "mean_absolute_difference_as_percent_of_the_mean_size": 0.6, "mean_absolute_difference_in_changes_between_members_as_percent_of_their_mean_size": 26.1}}}, {"quantity": "the threshold at 0 K of dissociative attachment, with the electron on what remains, in eV", "methods_and_checks": ["A threshold is the least energy that an electron has to bring for the parts at rest, with no barrier or resonance calculated, and a negative one means that the step gives out energy. Single points in PySCF, in a triple-zeta basis with diffuse functions (quadruple zeta for CCSD(T)), on ωB97X-D3(BJ) structures, with a shared spin–orbit shift and, unless the value is vertical, zero-point energy. A member may never have been made. Each ion has the lowest form that any start reached. Other isomers weren't searched for, and may lie lower. Thresholds of attachment aren't checked against measurements."], "members": [{"member": "e⁻ + V(NtBu)F3 → V(NtBu)F2⁻ + F", "ωB97M-V": 3.05, "PBE0-D3(BJ)": 3.19, "r²SCAN-D4": 3.93, "B2GP-PLYP-D3(BJ)": 4.14}, {"member": "e⁻ + Nb(NtBu)F3 → Nb(NtBu)F2⁻ + F", "ωB97M-V": 4.86, "PBE0-D3(BJ)": 4.98, "r²SCAN-D4": 5.2, "B2GP-PLYP-D3(BJ)": 5.0}, {"member": "e⁻ + Ta(NtBu)F3 → Ta(NtBu)F2⁻ + F", "ωB97M-V": 5.01, "PBE0-D3(BJ)": 5.06, "r²SCAN-D4": 5.28, "B2GP-PLYP-D3(BJ)": 5.09}], "agreement": {"margin": 0.05, "all methods": {"on_each_member's_sign": {"agree": 3, "disagree": 0}, "on_each_pair's_order": {"agree": 3, "disagree": 0}}, "PBE0-D3(BJ) against ωB97M-V": {"on_each_member's_sign": {"agree": 3, "disagree": 0}, "on_each_pair's_order": {"agree": 3, "disagree": 0}, "mean_difference": 0.103, "mean_absolute_difference_as_percent_of_the_mean_size": 2.4, "mean_absolute_difference_in_changes_between_members_as_percent_of_their_mean_size": 4.6}, "r²SCAN-D4 against ωB97M-V": {"on_each_member's_sign": {"agree": 3, "disagree": 0}, "on_each_pair's_order": {"agree": 3, "disagree": 0}, "mean_difference": 0.497, "mean_absolute_difference_as_percent_of_the_mean_size": 11.5, "mean_absolute_difference_in_changes_between_members_as_percent_of_their_mean_size": 31.1}, "B2GP-PLYP-D3(BJ) against ωB97M-V": {"on_each_member's_sign": {"agree": 3, "disagree": 0}, "on_each_pair's_order": {"agree": 3, "disagree": 0}, "mean_difference": 0.437, "mean_absolute_difference_as_percent_of_the_mean_size": 10.1, "mean_absolute_difference_in_changes_between_members_as_percent_of_their_mean_size": 51.5}}}]}